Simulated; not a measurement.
{"reaction": "[FeF₅(H₂O)]²⁻ + F⁻ ⇌ [FeF₆]³⁻ + H₂O", "what": "Binding of F⁻, to give Fe(III) with 6 × fluoride, at a net charge of −3", "ligand": {"name": "fluoride", "as_a_neutral_molecule": "HF", "SMILES_without_its_movable_protons,_and_with_its_donors_numbered": "[F-:1]"}, "about": "An equilibrium in water at 25 °C and infinite dilution, of the sort that decides what wet etches, cleans and polishes dissolve and keep in solution. A complex here has one central atom, and is given in its lowest form found, with whatever number of bound waters that has. Ions and ligands are crossed to fill series, so many of these species would really precipitate, polymerise or react further, or form too slowly to be seen, and none of that is considered.", "series": ["Binding of F⁻, to give M(III) with 6 × fluoride, at a net charge of −3", "Binding of L, with a charge of −1, to give Fe(III) with 6 × L, at a net charge of −3", "Binding of F⁻, to give Fe(III) with n × fluoride, at a net charge of +3 − n"], "method": {"solvent": "There are two models of the water, both inside a continuum. The fuller one gives each solute 12 explicit outer waters, beyond any that are bound to its centre. The other has no outer waters. The continuum has no hydrogen bonds, and hydrates small or highly charged ions too weakly, so without outer waters a reaction that neutralises charge is often too favourable by many powers of ten.", "structures": "The learned potential OrbMol-v2, with a cheap continuum and corrections from DFT, searched the number of bound waters, the donors, the protons' places, the shape and the conformation. The lowest forms were then relaxed in B3LYP-D4 by PySCF, in C-PCM water with SMD's radii, with def2-SVP on H to F, def2-TZVP on heavier atoms (less the main groups' f functions), and diffuse functions on N, chalcogens and halogens. They were ranked by their free energy in ωB97M-V, the main method, less 8 kJ/mol for each bound water, which is our estimate of its gain from outer waters. The lowest was given outer waters, as were any close second and any likely form with one or two more bound waters, which may last only among outer ones. The lowest of those was then taken, by that method and the potential's vibrations, or by DFT's own where those were in doubt. It's used in every method. The model with no outer waters uses the form from which that cluster was begun, which needn't be its own lowest. Except under its clusters, a species is described below as it is with no outer waters.", "outer_waters": "The learned potential searched about 250 arrangements of the outer waters on that form, and B3LYP-D4 relaxed the whole of the likeliest cluster in which the solute keeps its protons and ligands. Its vibrations are from one-sided differences of DFT's forces, less the potential's estimate of their anharmonic error. A solute X has the chemical potential of X(H₂O)₁₂, less that of (H₂O)₁₂ at a twelfth of the liquid's concentration. One minimum so stands for the liquid's many arrangements. Bound waters may come off as it relaxes, which leaves more than 12 outer ones, and those further ones are subtracted at water's own chemical potential. The solute's conformation isn't searched again among the waters, so it may keep an inner hydrogen bond that they would really open. A free ligand, or an ion with only water's ligands, usually has the mean of two or three independent searches. Any CCSD(T) value with outer waters is ωB97M-V's, plus what CCSD(T) changes in the reaction without them, in which each proton is for this counted as H₃O⁺ less H₂O. There is none if a species has another form among the waters.", "free_energies": "All methods share the terms for nuclear motion: a rigid rotor with B3LYP-D4's unscaled harmonic vibrations, from differences of its forces, with Grimme's free-rotor entropy for modes under about 100 cm⁻¹. Small imaginary wavenumbers, which waters' nearly free turns often give, count as real. The terms include the spin's multiplicity and the symmetry number, which for a complex and its clusters is that of its donors on the nearest ideal polyhedron, halved if it's chiral and its ligand isn't. A linear complex has the whole molecule's, if that is larger. Other forms, conformers and orbital degeneracy aren't counted. Solutes are at 1 mol/L, and water is the pure liquid.", "stand_ins": "So it searched again, with a closed-shell element standing in for the centre, for the forms and outer waters of [FeF₅(H₂O)]²⁻, and for the forms and outer waters of [FeF₆]³⁻. DFT relaxed both results with the real element, and the second was taken if it was clearly lower or a new form.", "energies": "Final energies are single points by PySCF, in the def2-TZVPD basis with density fitting, in SMD's continuum of water at 25 °C, with SMD18's radii for Br and I and at least 2 Å for each metal. Elements past Kr have def2's scalar-relativistic core potentials, and there is no other relativity, no spin–orbit coupling and no counterpoise correction. The second continuum is C-PCM, with 1.2 times the van der Waals radii (1.32 Å for H, and at least 2.4 Å for metals) and no surface tensions. The values in a vacuum are on the same structures. There most ions with two or more negative charges don't bind their last electrons, which only the basis holds in. Open shells are unrestricted. Several fillings of the centre's open shell were tried where its levels lie close. ", "water": "With outer waters, a water molecule's chemical potential is the step from (H₂O)₁₂ to (H₂O)₁₃, by the means of about 16 searches of each. Without them, it's that of one molecule in the continuum, at 55.34 mol/L.", "properties": "Charges, spins and Wiberg's bond orders are of ωB97M-V's orbitals in SMD, in intrinsic atomic orbitals that are built on the free atoms' Hartree–Fock orbitals. The frontier levels are that calculation's too, where the lowest empty one is often a diffuse state, and the dipole is about the centre of mass.", "tests": "Of 464 species that were searched again with twice the starts, 13 came out over 14 kJ/mol lower with outer waters, which is 2.5 powers of ten in a constant, and 13 as much higher. The largest fall was 25 kJ/mol. Of 925 searches of outer waters on ions that had several, 1 ended over 25 kJ/mol above their middle one, or the lower of two. Such a stray is left out, but wouldn't be noticed in a complex with a ligand, which nearly always has only one. In 189 reactions with no outer waters, ωB97M-V/def2-QZVPPD was 2.9 kJ/mol from the main method on average (4.2% of their free energies' mean size). In 189 reactions with no outer waters, ωB97M-V by Psi4 was 0.9 kJ/mol from the main method on average (1.3% of their free energies' mean size).", "runs": "The runs below include those on rival forms, whose warnings needn't apply to the forms that are used."}, "results": [{"model": "with 12 outer waters", "equation": "[FeF₅(H₂O)]²⁻ + F⁻ ⇌ [FeF₆]³⁻ + H₂O", "known_error": "Against 553 binding constants that were measured, or follow from measured constants, ωB97M-V's values with 12 outer waters were 2.5 powers of ten off on average (50% of their mean size), with a mean error of +1.8. The other methods' average misses were: PBE0-D3(BJ) 3.3, r²SCAN-D4 2.9, CCSD(T) 2.5 (on 131). Between like-charged cases that differ only in the ion or the ligand, the 2741 changes were off by 67% of their measured mean size, and 92% of the 1754 of a power of ten or more had the right sign. Within one oxidation state, the 2708 changes were off by 67% of their measured mean size, and 92% of the 1736 of a power of ten or more had the right sign. The check of ωB97M-V, whose marks were 2 powers of ten, 50% and 85%, was missed. For the 270 with a ligand that we class, like this one, as binding by one donor, the mean error was +0.3, with a standard deviation of 1.9. For the 19 with this ion, the mean error was +2.4, with a standard deviation of 4.2. For the 44 with this ligand, the mean error was +0.1, with a standard deviation of 1.5. Too few have this case's charges to give an error for those.", "scatter": "Independent searches of one solute's outer waters scatter by about 6 kJ/mol, which here is a standard deviation of about 1.5 in the value.", "log₁₀ K of binding": {"ωB97M-V": -1.7, "PBE0-D3(BJ)": -2.6, "r²SCAN-D4": -2.5}, "agreement": "The 3 methods agree in sign, and span 0.9, or 53% of ωB97M-V's value. They share the structures and the model of the water, whose errors aren't in that spread."}, {"model": "with no outer waters", "equation": "[FeF₅(H₂O)]²⁻ + F⁻ ⇌ [FeF₆]³⁻ + H₂O", "known_error": "Against 553 binding constants that were measured, or follow from measured constants, ωB97M-V's values with no outer waters were 9.3 powers of ten off on average (185% of their mean size), with a mean error of +9.3. The other methods' average misses were: PBE0-D3(BJ) 10.0, r²SCAN-D4 10.1, LC-ωPBE-D3(BJ) 10.4, CCSD(T) 9.1 (on 188). Between like-charged cases that differ only in the ion or the ligand, the 2741 changes were off by 121% of their measured mean size, and 93% of the 1754 of a power of ten or more had the right sign. Within one oxidation state, the 2708 changes were off by 120% of their measured mean size, and 93% of the 1736 of a power of ten or more had the right sign. The check of ωB97M-V, whose marks were 2 powers of ten, 50% and 85%, was missed. For the 270 with a ligand that we class, like this one, as binding by one donor, the mean error was +6.9, with a standard deviation of 5.1. For the 19 with this ion, the mean error was +18.2, with a standard deviation of 9.7. For the 44 with this ligand, the mean error was +14.4, with a standard deviation of 3.7. Too few have this case's charges to give an error for those.", "log₁₀ K of binding": {"ωB97M-V": 5.4, "PBE0-D3(BJ)": 4.9, "r²SCAN-D4": 5.4, "LC-ωPBE-D3(BJ)": 4.6}, "agreement": "The 4 methods agree in sign, and span 0.8, or 15% of ωB97M-V's value. They share the structures and the model of the water, whose errors aren't in that spread.", "in_another_continuum": {"ωB97M-V in C-PCM": 4.1}}], "free_energy's_parts_kJ_per_mol": {"ωB97M-V energy in a vacuum": 613.9, "ωB97M-V SMD solvation": -650.9, "B3LYP-D4 nuclear motion, with spin and symmetry": 6.3, "total with no outer waters": -30.8, "ωB97M-V change to the model with outer waters": 40.5, "total with 12 outer waters": 9.7}, "species": [{"species": "[FeF₅(H₂O)]²⁻", "spin": "sextet", "spins_tried": ["sextet"], "ωB97M-V_⟨S²⟩": 8.755, "coordination_number": 6, "shape": "octahedral", "opposite_each_other": ["F and F", "F and F", "F and H₂O"], "bonds_to_the_centre": [{"donor": "F", "B3LYP-D4_lengths_Å": [1.916, 1.94, 1.944, 1.949, 1.951], "ωB97M-V_bond_orders": [0.35, 0.31, 0.31, 0.3, 0.3]}, {"donor": "H₂O", "B3LYP-D4_lengths_Å": [2.314], "ωB97M-V_bond_orders": [0.12]}], "ωB97M-V_charges_e": {"Fe": 1.98, "F, on average": -0.81, "H₂O": 0.05}, "ωB97M-V_spin_on_the_centre": 4.37, "most_positive_proton": {"on": "O", "ωB97M-V_charge_e": 0.422, "B3LYP-D4_bond_length_Å": 0.971}, "ωB97M-V_levels_eV": {"highest filled": -10.245, "lowest empty": 0.375}, "ωB97M-V_dipole_D": 7.47, "ωB97M-V_SMD_solvation_energy_kJ_per_mol": -927.0, "B3LYP-D4_zero_point_energy_kJ_per_mol": 83.6, "symmetry_number": 4, "searched": {"relaxations by the learned potential": 704, "constitutions ranked by DFT": 10, "forms that DFT began to relax": 16}, "other_forms": [{"form": "[FeF₅]²⁻", "spin": "sextet", "shape": "trigonal bipyramidal", "donors": {"F": 5}, "free_energy_above_it_with_no_outer_waters_kJ_per_mol": {"ωB97M-V": -3.4, "PBE0-D3(BJ)": -10.5, "r²SCAN-D4": -5.0, "LC-ωPBE-D3(BJ)": -11.6}}], "its_clusters_with_outer_waters": [{"hydrogen_bonds_given_to_the_outer_waters": 2, "hydrogen_bonds_taken_from_them": 9, "ωB97M-V_charge_on_them_e": -0.41, "B3LYP-D4_bonds_to_the_centre_Å": {"F": [1.931, 1.952, 1.957, 1.967, 1.967], "H₂O": [2.12]}, "ωB97M-V_chemical_potential_less_that_with_no_outer_waters_kJ_per_mol": -60.2}]}, {"species": "F⁻", "spin": "singlet", "ωB97M-V_most_negative_donor's_charge_e": -1.0, "ωB97M-V_levels_eV": {"highest filled": -10.196, "lowest empty": 3.901}, "ωB97M-V_dipole_D": 0.0, "ωB97M-V_SMD_solvation_energy_kJ_per_mol": -358.7, "B3LYP-D4_zero_point_energy_kJ_per_mol": 0.0, "symmetry_number": 1, "its_clusters_with_outer_waters": [{"hydrogen_bonds_given_to_the_outer_waters": 0, "hydrogen_bonds_taken_from_them": 5, "ωB97M-V_charge_on_them_e": -0.36, "ωB97M-V_chemical_potential_less_that_with_no_outer_waters_kJ_per_mol": -73.5}, {"hydrogen_bonds_given_to_the_outer_waters": 0, "hydrogen_bonds_taken_from_them": 4, "ωB97M-V_charge_on_them_e": -0.35, "ωB97M-V_chemical_potential_less_that_with_no_outer_waters_kJ_per_mol": -68.4}, {"hydrogen_bonds_given_to_the_outer_waters": 0, "hydrogen_bonds_taken_from_them": 4, "ωB97M-V_charge_on_them_e": -0.33, "ωB97M-V_chemical_potential_less_that_with_no_outer_waters_kJ_per_mol": -70.5}]}, {"species": "[FeF₆]³⁻", "spin": "sextet", "spins_tried": ["sextet"], "ωB97M-V_⟨S²⟩": 8.754, "coordination_number": 6, "shape": "octahedral", "bonds_to_the_centre": [{"donor": "F", "B3LYP-D4_lengths_Å": [1.98, 1.98, 1.981, 1.981, 1.982, 1.982], "ωB97M-V_bond_orders": [0.28, 0.28, 0.28, 0.28, 0.28, 0.28]}], "ωB97M-V_charges_e": {"Fe": 2.0, "F, on average": -0.83}, "ωB97M-V_spin_on_the_centre": 4.39, "ωB97M-V_levels_eV": {"highest filled": -10.05, "lowest empty": 0.84}, "ωB97M-V_dipole_D": 0.0, "ωB97M-V_SMD_solvation_energy_kJ_per_mol": -1905.8, "B3LYP-D4_zero_point_energy_kJ_per_mol": 24.3, "B3LYP-D4_symmetric_stretch_of_the_bonds_to_the_centre_cm⁻¹": 451, "symmetry_number": 24, "searched": {"relaxations by the learned potential": 704, "constitutions ranked by DFT": 4, "forms that DFT began to relax": 3}, "B3LYP-D4_harmonic_wavenumbers_cm⁻¹": "130 140 142 229 230 235 245 247 250 305 307 385 387 389 451", "B3LYP-D4_atoms_Å": "Fe 0.000 0.000 0.000; F 1.867 -0.138 -0.642; F -0.215 -1.959 -0.211; F -1.867 0.138 0.642; F 0.622 -0.269 1.862; F -0.622 0.269 -1.862; F 0.215 1.959 0.212", "its_clusters_with_outer_waters": [{"hydrogen_bonds_given_to_the_outer_waters": 0, "hydrogen_bonds_taken_from_them": 10, "ωB97M-V_charge_on_them_e": -0.69, "B3LYP-D4_bonds_to_the_centre_Å": {"F": [1.947, 1.95, 1.977, 1.978, 1.982, 1.985]}, "ωB97M-V_chemical_potential_less_that_with_no_outer_waters_kJ_per_mol": -99.5}], "the_first_cluster's_B3LYP-D4_atoms_Å": "Fe 0.000 0.000 0.000; F 1.687 -0.802 -0.547; F -0.986 -1.455 -0.907; F -1.740 0.769 0.566; F 0.014 -1.046 1.683; F -0.057 1.070 -1.662; F 0.943 1.447 0.905; O -2.570 2.735 2.127; H -2.304 1.966 1.565; H -3.302 3.152 1.648; O 3.304 -2.706 0.249; H 3.430 -3.303 -0.503; H 2.718 -1.982 -0.095; O -3.991 0.767 -0.872; H -3.779 0.080 -1.545; H -3.191 0.760 -0.297; O 1.142 -3.464 1.870; H 0.722 -2.572 1.873; H 1.974 -3.319 1.366; O -1.700 1.174 -3.800; H -1.033 1.102 -3.079; H -2.317 1.859 -3.458; O -0.124 3.803 1.386; H -1.013 3.557 1.735; H 0.321 2.927 1.248; O -3.290 3.033 -2.344; H -3.600 2.277 -1.791; H -2.458 3.335 -1.910; O -2.937 -1.088 -2.707; H -2.225 -1.292 -2.055; H -2.554 -0.346 -3.230; O 1.242 5.408 3.134; H 1.443 6.215 2.638; H 0.751 4.835 2.494; O -0.475 0.355 3.900; H -0.580 -0.300 4.604; H -0.300 -0.176 3.088; O -0.756 3.657 -1.365; H -0.447 2.729 -1.475; H -0.586 3.846 -0.416; O -0.501 -4.052 -0.365; H 0.073 -3.977 0.429; H -0.693 -3.115 -0.591"}], "run_times": ["a search by a learned potential (OrbMol-v2, with a cheap continuum), with single points by B3LYP-D4 in C-PCM water in PySCF, 3 runs (3 to 9 atoms): 18 to 62 s each on 8 vCPUs (AMD EPYC).", "relaxation of the likeliest forms by B3LYP-D4 in C-PCM water, in PySCF, 3 runs (3 to 6 atoms): 17 to 159 s each on 4 vCPUs (AMD EPYC).", "a search by a learned potential (OrbMol-v2, with a cheap continuum), with single points and forces by B3LYP-D4 in C-PCM water in PySCF, 2 runs (7 to 9 atoms): 61 to 111 s each on 8 vCPUs (AMD EPYC, Intel Xeon).", "relaxation of the likeliest forms by B3LYP-D4 in C-PCM water, in PySCF, 4 runs (7 to 9 atoms): 38 to 187 s each on 8 vCPUs (AMD EPYC, Intel Xeon).", "a search by a learned potential (OrbMol-v2, with a cheap continuum and a closed-shell stand-in for the centre), with single points by B3LYP-D4 in C-PCM water in PySCF, 2 runs (7 to 9 atoms): 54 to 58 s each on 8 vCPUs (AMD EPYC).", "a search by a learned potential (OrbMol-v2, with a cheap continuum and a closed-shell stand-in for the centre), with single points and forces by B3LYP-D4 in C-PCM water in PySCF, 2 runs (7 to 9 atoms): 43 to 115 s each on 8 vCPUs (AMD EPYC).", "vibrations by B3LYP-D4 in C-PCM water, in PySCF, 4 runs (3 to 9 atoms): 5 to 219 s each on 4 vCPUs (AMD EPYC, Intel Xeon).", "def2-TZVPD single points in PySCF, in four functionals in SMD water, and in ωB97M-V also in C-PCM and a vacuum, 9 runs (1 to 9 atoms): 8 to 351 s each on 4 vCPUs (AMD EPYC, Intel Xeon).", "a search of outer waters by a learned potential (OrbMol-v2, with a cheap continuum), 6 runs (37 to 45 atoms): 409 to 869 s each on 32 vCPUs (AMD EPYC).", "relaxation with outer waters by B3LYP-D4 in C-PCM water, in PySCF, 9 runs (37 to 45 atoms): 219 to 1,741 s each on 16 vCPUs (AMD EPYC, Intel Xeon).", "a search of outer waters by a learned potential (OrbMol-v2, with a cheap continuum), with a closed-shell stand-in for the centre, 3 runs (42 to 45 atoms): 535 to 616 s each on 32 vCPUs (Intel Xeon).", "def2-TZVPD single points in PySCF, in three functionals in SMD water, 3 runs (42 to 45 atoms): 797 to 1,130 s each on 16 vCPUs (AMD EPYC).", "vibrations with outer waters by B3LYP-D4 in C-PCM water, in PySCF, 7 runs (37 to 45 atoms): 590 to 1,732 s each on 32 vCPUs (AMD EPYC).", "single point by B3LYP-D4 in C-PCM water, in PySCF (1 atoms): 10 s on 4 vCPUs (AMD EPYC).", "def2-TZVPD single points in PySCF, in three functionals in SMD water, 3 runs (37 atoms): 510 to 528 s each on 8 vCPUs (AMD EPYC)."]}